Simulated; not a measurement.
{"material": "amorphous Zn₃₁Sn₃₀In₂₉Ga₁₀ oxide", "nominal_atomic_percent": {"Ga": 4.01, "In": 11.62, "O": 59.92, "Sn": 12.02, "Zn": 12.42}, "how_its_cells_were_made": "The learned potential PET-MAD-S 1.6 cooled 6 melts of about 100 atoms (starting temperature 3300 to 4000 K) at 73 to 87 K/ps, with its pressure corrected to DFT's, to 45% of their starting temperature, and then to 300 K in a few ps. VASP, in r²SCAN+rVV10 without spin, then relaxed each glass's atoms and volume at 0 K. Springs kept the hot anions from pairing. So fast a quench leaves more disorder than a real glass has, and the composition may really crystallise or unmix.", "cell": "Number 4 of 6. One cell's values scatter about the glass's.", "atoms_in_the_cell": {"Ga": 4, "In": 12, "O": 60, "Sn": 12, "Zn": 12}, "structure": {"method": "A learned potential's quench, last relaxed in r²SCAN+rVV10 by our DFT code.", "cubic_cell_side_angstrom": 10.694, "positions_angstrom": {"Ga": [[1.51, 0.43, 5.58], [6.58, 4.18, 9.2], [5.55, 3.31, 5.41], [5.2, 7.32, 9.4]], "In": [[10.61, 0.79, 2.88], [2.99, 5.74, 4.23], [9.51, 9.98, 6.42], [0.1, 3.95, 4.56], [6.57, 0.08, 8.68], [2.77, 2.4, 3.33], [7.81, 6.47, 0.87], [2.7, 0.27, 0.77], [9.01, 2.31, 7.63], [7.21, 9.41, 1.33], [4.59, 10.19, 3.4], [9.03, 7.78, 4.08]], "O": [[0.38, 5.52, 8.43], [10.51, 8.43, 7.43], [0.12, 2.75, 8.89], [9.81, 5.93, 0.56], [6.19, 10.58, 10.68], [8.0, 1.48, 9.2], [5.61, 5.68, 8.71], [8.91, 2.04, 3.49], [0.31, 10.06, 4.54], [7.14, 5.15, 2.46], [4.79, 3.55, 7.03], [2.46, 9.93, 6.75], [1.64, 4.93, 5.86], [2.52, 2.06, 10.04], [2.45, 10.21, 9.48], [1.67, 4.49, 3.17], [3.16, 0.62, 4.55], [10.45, 7.67, 2.53], [8.28, 1.04, 6.2], [4.46, 6.44, 5.65], [3.9, 9.42, 1.54], [7.29, 7.11, 5.44], [9.78, 4.71, 2.93], [6.66, 2.62, 1.96], [2.88, 4.53, 8.56], [4.22, 3.71, 4.14], [4.6, 5.67, 2.57], [8.27, 9.58, 4.78], [5.09, 8.37, 7.91], [5.02, 9.48, 5.52], [2.32, 2.15, 7.34], [8.42, 6.32, 8.19], [5.83, 1.55, 5.03], [0.9, 7.82, 10.17], [7.55, 3.85, 7.65], [6.54, 10.6, 2.9], [2.44, 7.2, 7.77], [4.84, 0.92, 7.98], [1.59, 4.89, 0.41], [9.17, 10.4, 1.59], [2.09, 7.63, 5.03], [1.16, 9.86, 1.87], [7.8, 4.56, 10.53], [0.19, 0.73, 7.05], [7.54, 7.69, 2.63], [3.63, 6.94, 10.36], [9.8, 6.27, 5.35], [4.12, 1.37, 1.98], [5.99, 7.58, 0.4], [1.42, 1.8, 1.8], [9.74, 2.64, 0.83], [7.79, 9.38, 7.72], [6.8, 4.64, 5.07], [4.94, 7.99, 3.38], [10.53, 10.6, 9.93], [0.97, 2.03, 4.55], [5.36, 2.99, 9.95], [9.91, 3.84, 6.46], [8.65, 8.35, 10.61], [2.26, 7.01, 2.37]], "Sn": [[1.23, 0.95, 8.78], [0.59, 5.8, 1.92], [8.22, 5.41, 6.44], [4.1, 7.44, 1.58], [1.96, 6.16, 9.57], [8.41, 3.56, 1.96], [3.92, 2.62, 8.61], [6.17, 6.43, 3.87], [7.56, 0.81, 4.35], [10.47, 9.01, 0.65], [3.58, 8.26, 6.37], [1.17, 3.89, 7.5]], "Zn": [[4.35, 0.54, 6.19], [6.56, 8.63, 6.41], [5.39, 3.91, 2.44], [5.64, 1.57, 0.73], [0.72, 6.86, 6.46], [9.1, 1.03, 10.68], [4.3, 5.4, 7.28], [1.47, 8.87, 8.48], [9.46, 5.21, 9.5], [8.98, 8.09, 8.67], [1.37, 8.61, 3.44], [0.95, 3.05, 0.35]]}}, "density": {"method": "The volume that VASP's r²SCAN+rVV10 gave after the learned potential's quench.", "known_error": "It was 4% from the measured density (root mean square) in 45 oxide glasses and dense films.", "g_per_cm3": 6.55}, "thermal_conductivity": {"method": "Calculated by the harmonic theory of Allen and Feldman, in r²SCAN+rVV10 without spin, by our plane-wave PAW DFT code. That relaxed the cell's atoms again at its volume, to 0.003 eV/Å, and found its force constants by perturbation theory, at 500 eV and Γ. They were interpolated to 4×4×4 wavevectors, with the long-ranged forces of the Born charges. A mode's diffusivity sums its couplings to the others by the heat flux, and we gave that sum's delta function a Gaussian's standard deviation of 1 meV, which is four spacings of the lower half of the modes. The modes have Bose–Einstein statistics, and the structure is frozen at every temperature. Anharmonicity, the long free paths of sound waves, any electrons' heat and a film's interfaces are left out.", "known_error": "It usually reads low, and it failed its check on films. For about 55 bulk oxide glasses at room temperature, it gave a median 0.8 of the measured value, and 0.65 to 1.1 for eight in ten. About a quarter of those were measured as diffusivities, which we multiplied by our own heat capacities. For 19 oxide and nitride films the median was 0.8 too, but that range was 0.5 to 1.6, and it predicted the changes between one laboratory's films no better than assuming none. In–Zn and In–Ga–Zn oxides read 0.45 to 0.75, and no oxide of Hf or Zr could be checked. Other temperatures are nearly unchecked, and the cold values can be much lower still, as Si₃N₄'s was at 100 K.", "cautions": ["Some of these results are doubtful; see the notes after them."], "at_300_k_w_per_m_k": 0.871, "along_x_y_and_z_at_300_k_w_per_m_k": [0.901, 0.863, 0.848], "by_temperature_w_per_m_k": {"100 K": 0.481, "150 K": 0.639, "200 K": 0.747, "250 K": 0.82, "300 K": 0.871, "400 K": 0.932, "500 K": 0.964, "600 K": 0.984}, "notes_on_the_results": {"cautions": ["In this cell, the Bragg reflections are near or over our limit for a glass, so there may be some crystalline order."]}}, "dielectric_response": {"method": "Perturbation theory in r²SCAN+rVV10 by our DFT code, on a shifted 2×2×2 mesh, with the ions' part from the harmonic modes at Γ. One soft mode can dominate that part in a cell.", "known_error": "These weren't themselves checked against measurements. In 356 oxide cells both constants were a median 2% above those of a method in VASP, whose static constant erred by about 25% against measured oxides. That one was 1.6 to 1.8 times too high for five of nine films with much La or Zr, and only 0.4 to 0.6 of the four highest measured constants, those of Nb₂O₅, SrTa₂O₆, LaLuO₃ and a bismuth borate.", "electronic_dielectric_constant": 4.39, "static_dielectric_constant": 14.9, "mean_born_charges_e": {"Ga": 3.03, "In": 3.3, "O": -2.12, "Sn": 4.1, "Zn": 2.19}}, "run_times": ["r²SCAN+rVV10 relaxation, perturbation theory with a field and Allen–Feldman sums in our DFT code (100 atoms): 655 s on 16 vCPUs (AMD EPYC)."]}